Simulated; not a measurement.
{"formula": "Tl2PaTe3", "space_group": "C2/m", "property": "a calculation that gave no result", "of": {"calculation": "a calculation of field gradients", "settings": {"element": "Te", "spin_orbit": false}}, "method": {"name": "a calculation of field gradients, for the crystal as relaxed in r²SCAN+rVV10", "program": "dft"}, "notes": ["The remaining notes are on the crystal's structure and ground state.", "Few compounds of Pa have been made, so a missing competing phase is likelier than usual.", "A partly filled 5f shell has several states in r²SCAN, and a calculation can end in one that is up to 0.1 eV per atom above the lowest, with another gap and another ranking of the magnetic orders.", "The ground state leaves out spin–orbit coupling, which may narrow or close its gap.", "With moments on an open 5f shell, the gap in r²SCAN+rVV10 was typically one to two thirds of HSE06's in our tests, both without spin–orbit coupling, which may narrow them.", "r²SCAN+rVV10 can choose the wrong magnetic order, or give one to a crystal that really has none."], "caution": "The crystal's structure or ground state is in some doubt; see the notes after the results.", "structure": {"cell": {"a": 8.003, "b": 13.65, "c": 8.353, "beta": 107.88}, "sites": [["Tl", "2a", 0, 0, 0], ["Tl", "2d", 0, 0.5, 0.5], ["Tl", "4g", 0, 0.3458, 0], ["Pa", "4h", 0, 0.1691, 0.5], ["Te", "4i", 0.21, 0, 0.7134], ["Te", "8j", 0.2414, 0.1812, 0.2712]], "relaxed_in": "r²SCAN+rVV10", "starting_structure": "a calculated one from the Alexandria database"}, "ground_state": {"method": "r²SCAN+rVV10", "program": "dft", "energy_above_hull_meV_per_atom": 0, "magnetic_order": "antiferromagnetic"}, "notes_on_the_results": {"notes": ["The electrons settled in another state when they were calculated again.", "The remaining notes are on the crystal's structure and ground state.", "The ground state's moments on protactinium are the spins alone, without the orbital moments that spin–orbit coupling brings. The real moments on protactinium, and their order, may be quite different, or they may vanish."]}, "run_times": {"this_calculation": ["r²SCAN+rVV10 single point with electric field gradients, 2 runs (12 atoms, 100 k-points, spin-polarised): 3.4 to 4.8 min each on 16 vCPUs (Intel Xeon)."]}}